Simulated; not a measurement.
{"formula": "K4AgAt3", "space_group": "Cmmm", "property": "refractive index and optical absorption", "method": {"name": "r²SCAN+rVV10 by independent particles, moved to HSE06's gap, without excitons, local fields, phonons or spin–orbit coupling", "program": "dft", "known_error": "In our tests on 54 crystals with direct gaps over 1.2 eV, it missed the refractive index measured below the gap by 3% on average, while Abbe numbers were about a quarter too high, and absorption near the edge was often only half the measured."}, "notes": ["If p, d or f levels of At form a band edge, spin–orbit coupling mixes them, which can shrink the spread between polarisations.", "The onsets share the error of HSE06's gap. In our tests on 80 compounds of Cu or Ag, HSE06 missed the measured gap by 0.35 eV on average, and was usually too narrow.", "Coordinates of k are in the reciprocal axes of the conventional cell.", "The remaining notes are on the crystal's structure and ground state.", "Nearly all the compounds of At from which the hull is built are copies of like elements' compounds, so a missing competing phase is likelier than usual.", "Spin–orbit coupling, left out unless a result names it, is strong in At. In our r²SCAN tests it raised four astatides' formation energies by 0.2 eV per At atom, lowered KAtF₄'s by as much, and narrowed the astatides' gaps by up to 0.9 eV.", "The gap in r²SCAN+rVV10 is typically 20 to 30% too narrow, by our tests."], "structure": {"cell": {"a": 10.077, "b": 14.23, "c": 5.021}, "sites": [["K", "4g", 0.2564, 0, 0], ["K", "4j", 0, 0.2534, 0.5], ["Ag", "2c", 0.5, 0, 0.5], ["At", "2d", 0, 0, 0.5], ["At", "4e", 0.25, 0.25, 0]], "relaxed_in": "r²SCAN+rVV10", "starting_structure": "a guess, made by putting other elements into a known structure and scaling its cell"}, "values": {"refractive_index_at_long_wavelengths": 1.97, "electronic_permittivity": 3.9, "refractive_index_at_589_nm": 2.24, "refractive_index_at_589_nm_by_polarisation": {"along a": 2.15, "along b": 2.15, "along c": 2.4}, "birefringence_at_long_wavelengths": 0.035, "birefringence_at_589_nm": 0.253, "abbe_number": null, "onset_of_direct_absorption_at_1_per_μm_eV": 2.24, "onset_above_band_gap_eV": 0.01, "onset_of_direct_absorption_at_10_per_μm_eV": 2.84, "direct_absorption_at_589_nm_per_μm": 0, "efficiency_of_an_ideal_solar_cell_0.5_μm_thick_by_direct_absorption_percent": 17.5}, "ground_state": {"method": "r²SCAN+rVV10", "program": "dft", "energy_above_hull_meV_per_atom": 83, "magnetic_order": "none"}, "notes_on_the_results": {"notes": ["Every transition is moved up by 0.15 eV, which makes the least direct gap 2.23 eV, as in HSE06. That is also its band gap.", "The transition across r²SCAN+rVV10's least direct gap, at the zone-boundary point k = (0, 0, 0.5), is allowed: its Kane energy 2|p|²/m is 2.05 eV, as a mean over polarisations (0.00 along a, 0.00 along b and 6.2 along c).", "Some polarisation reaches 1 per μm at 2.23 eV, and at 2.81 eV all of them do, a spread of 0.58 eV. By axis, it is first reached at 2.81 eV along a, 2.80 eV along b and 2.23 eV along c.", "Up to 9 eV, the mean ε₂, smoothed by 0.1 eV, has peaks of 3.9 at 3.3 eV, 4.0 at 6.3 eV and 4.2 at 8.4 eV.", "The mean index rises by 0.2460 from 656 to 486 nm, for an Abbe number of 5.0, which doesn't count, since the crystal absorbs at or near those wavelengths.", "Sunlight (AM1.5G) offers 10.1 mA/cm² above the band gap of 2.23 eV, of which a film 500 nm thick on a mirror, with no reflection at its front, absorbs 9.8. With only the radiative loss of a perfect absorber with that gap, a film's efficiency would be 17.5%."]}, "run_times": {"this_property": ["HSE06 single point with band energies (8 atoms, 45 k-points, bands at 5 k-points): 52 s on 16 vCPUs (Intel Xeon).", "r²SCAN+rVV10 single point with independent-particle optics, 2 runs (8 atoms, 54 k-points): 46 s (1 k-point for the optics, 19 empty bands) and 9.3 min (60 empty bands, k·p interpolation between the k-points) on 4 vCPUs (Intel Xeon).", "Together these used 54 vCPU-minutes."]}}